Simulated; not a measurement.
{"formula": "Ag3FeCl2F6", "space_group": "C2/m", "property": "relaxed structure and formation energy", "method": {"name": "r²SCAN+U (U = 2.5 eV on Fe)", "program": "dft", "known_error": "On oxides and halides with a U in our tests, it missed measured formation enthalpies by 0.03 eV per atom and volumes by 1% on average. Its competing phases and elements may have used any of our builds. Put on one zero, their energies agreed within 0.13 meV per atom in nine of ten, but about one magnetic run in fifty ended in another state."}, "notes": ["A learned potential took the relaxation's first steps, and DFT finished it. No distortion of lower symmetry was looked for, except any that an order of spins or orbitals brings, so the crystal may be unstable against one.", "The hull is built from a list of measured and predicted phases of these elements, in the same method. Most of those were relaxed by a learned potential and then loosely by DFT, which in a few left the potential's cell as it was.", "The energies of the metals with a U, and of O₂, F₂ and Cl₂, each have a shift that is fitted to measured formation enthalpies.", "In our tests on fluorides of Cr and Co, the method favoured the metal's higher valence by about 0.2 eV per metal atom, which bears on the energy above the hull.", "A label such as Ag1 counts that element's sites, in the structure's order.", "The formation energy is relative to fcc Ag, Fe's fitted energy, Cl₂'s fitted energy and F₂'s fitted energy.", "Our list of phases has no other structure of this formula, so none was compared.", "r²SCAN+U can choose the wrong magnetic order, or give one to a crystal that really has none."], "caution": "Some of these results are doubtful; see the notes after them.", "structure": {"cell": {"a": 11.95, "b": 6.465, "c": 5.017, "beta": 94.7}, "sites": [["Ag", "2a", 0, 0, 0], ["Ag", "4f", 0.25, 0.25, 0.5], ["Fe", "2d", 0, 0.5, 0.5], ["Cl", "4i", 0.1846, 0, 0.8146], ["F", "4i", 0.3678, 0, 0.2668], ["F", "8j", 0.0744, 0.2783, 0.3042]], "relaxed_in": "r²SCAN+U (U = 2.5 eV on Fe)", "before_relaxation": {"source": "a calculated one from the Alexandria database", "space_group": "C2/m", "cell": {"a": 12.22, "b": 6.513, "c": 5.089, "beta": 93.28}, "sites": [["Ag", "2a", 0, 0, 0], ["Ag", "4f", 0.25, 0.25, 0.5], ["Fe", "2d", 0, 0.5, 0.5], ["Cl", "4i", 0.1812, 0, 0.8125], ["F", "4i", 0.3638, 0, 0.2855], ["F", "8j", 0.0679, 0.2784, 0.293]]}}, "values": {"formation_energy_eV_per_atom": -1.504, "energy_above_hull_meV_per_atom": 57, "band_gap_eV": 0.0, "states_at_fermi_level_per_eV_per_atom": 0.2, "unenhanced_sommerfeld_coefficient_mJ_per_K2_per_mol_of_atoms": 0.47, "density_g_per_cm3": 4.85, "volume_Å3_per_atom": 16.09, "magnetic_order": "ferrimagnetic", "kind_of_order_is_decided_in_this_method": false, "net_moment_μB_per_formula_unit": 3.1, "dimensions_of_bonding": 3, "is_polar": false, "nearest_neighbours_Å": {"Fe–F": 1.89, "Ag–F": 2.25, "Ag–Cl": 2.43}, "neighbours": {"Ag1": "2 Cl at 2.46 Å and 4 F at 2.48 Å [AgCl₂F₄ octahedron, angles 87 to 93°]", "Ag2": "4 F (2 at 2.25 and 2 at 2.50 Å) and 2 Cl at 2.43 Å", "Fe": "6 F (2 at 1.89 and 4 at 1.99 Å) [FeF₆ octahedron, angles 85 to 95°]", "Cl": "3 Ag (2 at 2.43 and 1 at 2.46 Å)", "F1": "1 Fe at 1.89 Å and 2 Ag at 2.50 Å", "F2": "1 Fe at 1.99 Å and 2 Ag at 2.25 and 2.48 Å"}, "shortest_distances_of_other_pairs_Å": {"Ag–Ag": 3.23, "Ag–Fe": 3.4}, "lowest_mixture_of_other_formulas": [{"formula": "AgF2", "space_group": "Pbca", "share_of_atoms": 0.375, "formation_energy_eV_per_atom": -1.342, "structure_is_from": "the Materials Project"}, {"formula": "FeF3", "space_group": "R-3c", "share_of_atoms": 0.333, "formation_energy_eV_per_atom": -2.638, "structure_is_from": "the Materials Project"}, {"formula": "Ag3Cl4", "space_group": "P-1", "share_of_atoms": 0.292, "formation_energy_eV_per_atom": -0.613, "structure_is_by_analogy": true}], "energy_above_that_mixture_meV_per_atom": 57}, "notes_on_the_results": {"notes": ["The states at the Fermi level are averaged over about 0.1 eV. Its bands overlap so little that this average may be what gives it most of them, so they and the Sommerfeld coefficient are only rough.", "Through its 2 Cl and 4 F, Ag1 shares corners with 8 Ag (Ag–F/Cl–Ag 119 to 126°) and 4 Fe. Through its 2 Cl and 4 F, Ag2 shares edges with 2 Ag and 2 Fe, and corners with 4 Ag (Ag–F/Cl–Ag 119 to 126°). Through its 6 F, Fe shares edges with 4 Ag, and corners with 4 Ag.", "The magnetic order is undecided, since the runs disagree on how the lowest states rank.", "Occupations of the d shells' natural orbitals, out of 1 for each spin, with U = 2.5 eV on Fe: Fe, majority 0.99 × 5 and minority 0.23, 0.19, 0.09, 0.08, 0.07.", "The electrons with a U may settle in several states, and this is the lowest that a search found in this cell.", "It has no gap, as the valence and conduction bands overlap, by at least 0.16 eV.", "The crystal comes out as a metal with its U, which suits insulators: a U favours moments, and an order of charges or orbitals that would open a gap can be missed."]}, "run_times": {"relaxation_and_ground_state": ["The learned potential PET-OMat, first guess at the structure, which DFT may not use (12 atoms): 11 s on 4 vCPUs (AMD EPYC).", "r²SCAN+U single point, 11 runs (12 atoms): from 9 s (48 k-points, spin-polarised) to 39 s (120 k-points, spin-polarised, light settings) on 4 vCPUs, summing to 3.7 min.", "r²SCAN+U single point, 12 runs (spin-polarised): from 13 s (24 atoms, 60 k-points, light settings) to 68 s (24 atoms, 224 k-points) on 16 vCPUs, summing to 6.9 min.", "r²SCAN+U search for the lowest filling of the orbitals, 2 runs (12 atoms, 18 k-points, spin-polarised, light settings): 19 to 22 s each on 4 vCPUs (Intel Xeon).", "r²SCAN+U relaxation, 3 runs (spin-polarised): from 23 s (12 atoms, 192 k-points, 8 steps) to 2.9 min (24 atoms, 96 k-points, 11 steps) on 16 vCPUs, summing to 3.6 min.", "r²SCAN+U single point with band energies, 3 runs (12 atoms, 448 k-points, spin-polarised): from 29 s (bands at 10 k-points) to 52 s (bands at 323 k-points) on 16 vCPUs (Intel Xeon), summing to 1.9 min.", "Together these used 3.6 vCPU-hours."]}}